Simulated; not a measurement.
{"formula": "Sr2P", "space_group": "R-3m", "property": "magnetic ground state among collinear orders", "method": {"name": "r²SCAN+rVV10", "program": "our DFT code", "known_error": "On metals with no moment on V to Ni or in an f shell in our tests, it told rightly whether a magnet has a net moment or is an antiferromagnet in 4 of 7, gave moments to 7 of 18 that have no magnetic order, and made weak magnets' moments several times too large. Its competing phases and elements may have used any of our builds. Put on one zero, their energies agreed within 0.13 meV per atom in nine of ten, but about one magnetic run in fifty ended in another state."}, "notes": ["The moments are spins alone, and a site's is that within a sphere whose radius is about 0.4 of its atom's shortest bond.", "The polarisation is averaged over about 0.1 eV."], "caution": "Some of these results are doubtful; see the notes after them.", "structure": {"cell": {"a": 4.47, "c": 21.189}, "sites": [["Sr", "6c", 0, 0, 0.2604], ["P", "3a", 0, 0, 0]], "relaxed_in": "r²SCAN+rVV10", "starting_structure": "a calculated one from the Open Quantum Materials Database"}, "values": {"magnetic_order": "ferromagnetic", "kind_of_order_is_decided_in_this_method": false, "net_moment_μB_per_formula_unit": 0.81, "magnetisation_T": 0.077, "site_moments_μB": {"Sr": 0.04, "P": 0.07}, "spin_polarisation_at_fermi_level_percent": 33, "list_of_orders": [{"order": "parallel spins", "energy_meV_per_magnetic_atom": 0}, {"order": "no moments", "energy_meV_per_magnetic_atom": 14.1}]}, "ground_state": {"method": "r²SCAN+rVV10", "program": "our DFT code", "energy_above_hull_meV_per_atom": 69}, "notes_on_the_results": {"notes": ["By their coarse meshes of k-points, the list's energies can be several meV off.", "An estimate puts this formula's other structure higher. It rests on a stored DFT result in VASP's r²SCAN, shifted by a fit to the scale of our DFT code's r²SCAN+rVV10. Only the shift depends on a structure that a learned potential relaxed.", "The magnetic order is undecided, since no order with opposed spins was tried. The values are for parallel spins. DFT often gives a metal weak moments that the real one lacks, so this one's may not be real.", "This is the lowest state found from two collinear starts. The list's distances and energies, per Sr or P atom, are from rougher runs with fewer k-points, on the structure relaxed from parallel spins. With the two compared states relaxed and with the full k-points, the best other state lies 4.9 meV per Sr or P atom higher. Most of the moment lies outside the spheres of the atoms that count as magnetic, so these energies aren't couplings between those atoms' spins."]}}